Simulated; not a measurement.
{"formula": "Ba2MgGa3Ge4", "space_group": "P-4m2", "property": "electric field gradients and quadrupole couplings", "method": {"name": "r²SCAN", "program": "dft", "known_error": "In our tests on 74 crystals, 83 quadrupole couplings of various elements lay typically 10% from the measured ones, and within 25% four times in five, though small ones can be far off."}, "notes": ["The gradients are for atoms at rest. Vzz is the tensor's principal value of largest size. A coupling is the size of eQVzz/h, for the isotope's tabulated quadrupole moment Q (Stone, IAEA, INDC(NDS)-0833, 2021). A site's number counts its element's sites in the structure's order."], "caution": "Some of these results are doubtful; see the notes after them.", "values": {"sites": {"Ba": {"Vzz_1e21_V_per_m2": 2.6, "asymmetry": 0.46, "isotope": "137Ba", "quadrupole_coupling_size_MHz": 14.8, "highest_NQR_line_MHz": 7.68}, "Mg": {"Vzz_1e21_V_per_m2": -0.12, "asymmetry": 0.0, "isotope": "25Mg", "quadrupole_coupling_size_MHz": 0.562, "highest_NQR_line_MHz": 0.169}, "Ga1": {"Vzz_1e21_V_per_m2": -4.5, "asymmetry": 0.0, "Vzz_axis": "along c", "isotope": "69Ga", "quadrupole_coupling_size_MHz": 18.6, "highest_NQR_line_MHz": 9.31}, "Ga2": {"Vzz_1e21_V_per_m2": -1.54, "asymmetry": 0.19, "Vzz_axis": "along c (towards a neighbouring Ge)", "isotope": "69Ga", "quadrupole_coupling_size_MHz": 6.38, "highest_NQR_line_MHz": 3.21}, "Ge1": {"Vzz_1e21_V_per_m2": -10.8, "asymmetry": 0.0, "isotope": "73Ge", "quadrupole_coupling_size_MHz": 51.3, "highest_NQR_line_MHz": 8.54}, "Ge2": {"Vzz_1e21_V_per_m2": -11.3, "asymmetry": 0.0, "isotope": "73Ge", "quadrupole_coupling_size_MHz": 53.6, "highest_NQR_line_MHz": 8.93}, "Ge3": {"Vzz_1e21_V_per_m2": -11.3, "asymmetry": 0.46, "isotope": "73Ge", "quadrupole_coupling_size_MHz": 53.7, "highest_NQR_line_MHz": 8.79}}}, "structure": {"cell": {"a": 4.775, "c": 10.26}, "sites": [["Ba", "2g", 0, 0.5, 0.2586], ["Mg", "1a", 0, 0, 0], ["Ga", "1b", 0.5, 0.5, 0], ["Ga", "2g", 0, 0.5, 0.6167], ["Ge", "1c", 0.5, 0.5, 0.5], ["Ge", "1d", 0, 0, 0.5], ["Ge", "2g", 0, 0.5, 0.8681]], "relaxed_in": "r²SCAN", "starting_structure": "a calculated one from the Alexandria database"}, "ground_state": {"method": "r²SCAN", "program": "dft", "energy_above_hull_meV_per_atom": 67, "magnetic_order": "none"}, "notes_on_the_results": {"notes": ["By Löwdin's projections, Ga1's p orbital along the axis of Vzz holds 0.72 electrons, and the two across it 0.66 each on average; Ga2's p orbital along the axis of Vzz holds 0.69 electrons, and the two across it 0.68 each on average. These counts move charge from anions to cations, so they compare only between sites with like neighbours, and to about 0.03 electron. In our tests an imbalance of under 0.2 electron followed the gradient poorly.", "At Ba, Mg, Ge1, Ge2 and Ge3, a coarser mesh of k-points may change the gradient by up to a quarter, or by 0.04 × 10²¹ V/m² where it is small."]}, "run_times": {"this_property": ["r²SCAN single point with electric field gradients (10 atoms, 1,690 k-points): 28 s on 16 vCPUs (AMD EPYC).", "r²SCAN single point with electric field gradients (10 atoms, 784 k-points): 56 s on 4 vCPUs (AMD EPYC).", "r²SCAN single point (10 atoms, 384 k-points): 40 s on 4 vCPUs (AMD EPYC).", "Together these used 14 vCPU-minutes."]}}